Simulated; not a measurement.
{"material": "amorphous Si₃₆H₂₇B₂₁N₁₆ at 2.413 g/cm³", "nominal_atomic_percent": {"B": 21.0, "H": 27.0, "N": 16.0, "Si": 36.0}, "how_its_cells_were_made": "Learned potentials (NEPs) cooled 6 melts of about 123 atoms (starting temperature 2800 to 3200 K) at 6.6 to 98 K/ps, at the stated density. Of several coolings of each, the amorphous one of lowest energy was annealed by the learned potential PET-MAD. The amorphous ones were 6 from NEP89. VASP, in r²SCAN+rVV10 without spin, then relaxed each glass's atoms at 0 K. Springs hindered gas molecules from forming while it was hot. The density is an input. So fast a quench leaves far more dangling bonds than a real film has, and the composition may really crystallise or unmix.", "cell": "Number 5 of 6. One cell's values scatter about the glass's.", "atoms_in_the_cell": {"B": 26, "H": 32, "N": 20, "Si": 44}, "structure": {"method": "A learned potential's quench, last relaxed in r²SCAN+rVV10 by our DFT code.", "cubic_cell_side_angstrom": 10.797, "positions_angstrom": {"B": [[5.44, 1.55, 4.87], [5.1, 10.79, 5.51], [3.0, 0.76, 3.71], [7.64, 3.22, 8.04], [6.97, 7.12, 3.52], [7.43, 4.75, 7.06], [3.57, 10.28, 4.76], [5.93, 2.1, 7.78], [4.17, 2.09, 3.78], [3.62, 0.17, 6.4], [10.69, 6.01, 8.77], [2.95, 1.76, 6.32], [4.78, 3.39, 2.71], [1.95, 7.46, 9.62], [4.73, 0.39, 3.82], [2.59, 2.23, 4.61], [4.84, 1.51, 6.51], [4.18, 2.7, 5.37], [4.98, 4.13, 4.24], [2.29, 0.57, 5.26], [8.43, 8.93, 7.48], [8.42, 3.07, 9.59], [8.28, 7.12, 2.39], [5.77, 5.48, 6.75], [1.52, 3.56, 4.31], [5.35, 6.76, 8.06]], "H": [[7.76, 5.87, 9.38], [10.48, 6.77, 1.51], [5.45, 6.18, 0.09], [3.32, 9.18, 4.46], [10.0, 5.5, 6.17], [5.41, 0.04, 2.92], [4.12, 0.85, 1.5], [4.31, 6.34, 8.56], [5.8, 4.6, 9.58], [4.16, 4.28, 0.24], [9.44, 7.28, 2.65], [9.07, 8.76, 0.68], [9.77, 6.21, 8.02], [3.88, 3.83, 2.06], [5.22, 8.94, 3.34], [3.41, 10.32, 7.47], [0.04, 8.93, 10.12], [5.88, 1.51, 8.82], [8.03, 5.75, 7.34], [6.35, 8.56, 9.34], [8.01, 3.94, 10.35], [1.18, 0.19, 5.42], [5.97, 10.05, 5.8], [9.55, 3.89, 1.28], [2.37, 5.07, 8.92], [8.28, 8.1, 8.32], [2.22, 0.49, 2.72], [6.24, 6.81, 8.85], [4.63, 2.18, 2.51], [0.63, 5.97, 3.26], [0.89, 2.01, 1.23], [9.2, 7.76, 9.98]], "N": [[2.99, 6.1, 2.6], [1.82, 6.98, 0.17], [7.66, 10.78, 9.84], [6.82, 7.73, 4.83], [4.16, 7.12, 4.8], [0.98, 6.97, 8.66], [6.55, 9.15, 1.08], [10.72, 10.72, 1.23], [10.23, 5.51, 10.13], [3.94, 8.38, 1.1], [2.98, 8.48, 9.27], [5.12, 8.15, 7.29], [6.39, 1.91, 0.65], [5.77, 6.66, 2.61], [2.13, 10.27, 0.32], [1.12, 4.57, 1.31], [7.92, 6.44, 1.07], [1.5, 8.55, 2.48], [4.83, 10.51, 10.21], [2.39, 8.07, 6.67]], "Si": [[3.58, 8.6, 7.69], [7.93, 1.49, 10.72], [3.05, 3.83, 8.43], [8.4, 10.7, 8.29], [0.77, 7.76, 7.16], [0.5, 5.97, 0.62], [8.74, 3.69, 2.52], [2.61, 7.46, 1.63], [10.31, 3.72, 9.65], [0.75, 8.14, 4.02], [8.97, 3.57, 6.28], [8.15, 9.13, 1.77], [5.49, 7.29, 5.87], [1.54, 2.28, 7.64], [8.58, 5.6, 3.83], [0.04, 0.62, 8.46], [7.73, 1.56, 6.9], [6.38, 9.7, 10.24], [0.21, 4.15, 7.38], [9.98, 6.78, 5.33], [0.51, 10.31, 10.39], [1.78, 4.98, 5.78], [6.86, 4.45, 5.01], [8.26, 8.38, 5.63], [10.32, 9.61, 7.04], [10.32, 3.1, 4.25], [7.36, 2.05, 4.67], [1.66, 4.92, 2.9], [3.52, 3.06, 10.47], [1.38, 10.12, 1.84], [9.14, 0.47, 1.76], [4.06, 4.51, 6.3], [5.74, 4.09, 8.2], [9.33, 1.06, 3.94], [1.28, 3.14, 0.37], [2.49, 7.18, 5.22], [4.4, 5.94, 3.58], [6.48, 3.35, 1.68], [4.82, 1.25, 0.27], [5.36, 8.4, 2.02], [8.68, 6.44, 10.35], [6.37, 5.68, 1.14], [3.53, 9.45, 10.59], [9.94, 9.75, 4.73]]}}, "density": {"method": "It's an input.", "g_per_cm3": 2.41}, "pressure": {"method": "The static pressure at that density, in r²SCAN+rVV10 by our DFT code.", "known_error": "It was within 1.5 GPa of VASP's in 19 films. It depends on the quench, and isn't a prediction of a deposited film's stress.", "gpa": 5.4}, "thermal_conductivity": {"method": "Calculated by the harmonic theory of Allen and Feldman, in r²SCAN+rVV10 without spin, by our plane-wave PAW DFT code. That relaxed the cell's atoms again at its volume, to 0.003 eV/Å, and found its force constants by perturbation theory, at 500 eV and the k-point (¼, ¼, ¼). They were interpolated to 4×4×4 wavevectors. The long-ranged forces of the Born charges are left out in this cell, and the levels there are smeared by 0.05 eV. A mode's diffusivity sums its couplings to the others by the heat flux, and we gave that sum's delta function a Gaussian's standard deviation of 1.6 meV, which is four spacings of the lower half of the modes. The modes have Bose–Einstein statistics, and the structure is frozen at every temperature. Anharmonicity, the long free paths of sound waves, any electrons' heat and a film's interfaces are left out.", "known_error": "It failed its check, and can read far too low. For 17 films of silicon nitride, silicon and carbon at room temperature, it gave a median 0.7 of the measured value, and 0.4 to 1.0 for eight in ten. It told them apart no better than one constant does. Hydrogenated silicon came out at a third of the measured value, and a bulk diamond-like carbon at under a tenth. Three carbon films read 0.8 to 1.5 at room temperature, and 0.4 to 0.9 at 100 K.", "cautions": ["Some of these results are doubtful; see the notes after them."], "at_300_k_w_per_m_k": 0.777, "along_x_y_and_z_at_300_k_w_per_m_k": [0.846, 0.676, 0.809], "by_temperature_w_per_m_k": {"100 K": 0.383, "150 K": 0.542, "200 K": 0.649, "250 K": 0.724, "300 K": 0.777, "400 K": 0.845, "500 K": 0.884, "600 K": 0.908}, "notes_on_the_results": {"cautions": ["In this cell, halving or doubling the Gaussian changes the value at 100 K by 13%.", "Its response to a field was very uneven, or off by over 10% by the program's estimate, so it was run again without the field."]}}, "run_times": ["r²SCAN+rVV10 relaxation, perturbation theory with a field and Allen–Feldman sums in our DFT code (122 atoms): 633 s on 16 vCPUs (AMD EPYC).", "r²SCAN+rVV10 relaxation, perturbation theory and Allen–Feldman sums in our DFT code (122 atoms): 639 s on 16 vCPUs (AMD EPYC)."]}